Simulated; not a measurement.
{"formula": "Na2BrF8", "space_group": "C2/m", "property": "magnetic ground state among collinear orders", "method": {"name": "r²SCAN", "program": "dft", "known_error": "On insulators without a U in our tests, it told rightly whether a magnet has a net moment or is an antiferromagnet in 124 of 135, missed measured ordered moments by 0.4 μB on average, and gave an order to 9 of 22 that really have none. Its competing phases and elements may have used any of our builds. Put on one zero, their energies agreed within 0.13 meV per atom in nine of ten, but about one magnetic run in fifty ended in another state."}, "notes": ["The moments are spins alone, and a site's is that within a sphere whose radius is about 0.4 of its atom's shortest bond.", "A label such as F2 counts that element's sites, in the structure's order.", "Where the moments lie on non-metals, the gap in r²SCAN can be far narrower than a hybrid functional's."], "caution": "Some of these results are doubtful; see the notes after them.", "values": {"magnetic_order": "ferromagnetic", "kind_of_order_is_decided_in_this_method": false, "net_moment_μB_per_formula_unit": 1.0, "magnetisation_T": 0.076, "site_moments_μB": {"F2": 0.48}, "list_of_orders": [{"order": "parallel spins", "energy_meV_per_magnetic_atom": 0}, {"order": "spins opposed in none of the F2–F2 pairs at 3.51 Å and half at 5.00 Å", "energy_meV_per_magnetic_atom": 0.0}, {"order": "spins opposed in none of the F2–F2 pairs at 3.51 Å and all at 5.00 Å", "energy_meV_per_magnetic_atom": 0.0}, {"order": "spins opposed in all of the F2–F2 pairs at 3.51 Å and none at 5.00 Å", "energy_meV_per_magnetic_atom": 0.1}]}, "structure": {"cell": {"a": 9.691, "b": 7.3, "c": 4.703, "beta": 112.41}, "sites": [["Na", "4i", 0.3359, 0, 0.6661], ["Br", "2a", 0, 0, 0], ["F", "4i", 0.1226, 0, 0.7777], ["F", "4i", 0.4245, 0, 0.2844], ["F", "8j", 0.1257, 0.1796, 0.2592]], "relaxed_in": "r²SCAN", "starting_structure": "a calculated one from the Alexandria database"}, "ground_state": {"method": "r²SCAN", "program": "dft", "energy_above_hull_meV_per_atom": 35}, "notes_on_the_results": {"notes": ["By their coarse meshes of k-points, the list's energies can be several meV off.", "The lowest orders that were compared lie within 1 meV per magnetic atom of each other, so in this method the crystal would order only below about 10 K, if at all, unless other pairs of spins couple more strongly.", "The magnetic order is undecided, since the lowest states are too close to rank with confidence. One of them has opposed spins and no net moment, and the values are for another.", "This is the lowest state found from 13 collinear starts. The list's distances and energies, per magnetic atom, are from rougher runs with fewer k-points, on the structure relaxed from parallel spins. With the full k-points, and relaxed only where that promised a gain, the best other state lies within 0.1 meV per magnetic atom of it. The list leaves out further states, from +0.1 up. The atoms that count as magnetic here are 1/4 of the F."]}}